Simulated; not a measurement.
{"formula": "Zr4Co7Ga6", "space_group": "Im-3m", "property": "electric field gradients and quadrupole couplings", "method": {"name": "r²SCAN", "program": "dft", "known_error": "In our tests on 74 crystals, none a known magnet or with a U, 83 quadrupole couplings lay typically 10% from the measured ones, but small ones can be far off, and in four salts with nearly degenerate d orbitals Fe's Mössbauer splittings were mostly 1.6 to 3 times too large."}, "notes": ["The gradients are for atoms at rest. Vzz is the tensor's principal value of largest size. A coupling is the size of eQVzz/h, for the isotope's tabulated quadrupole moment Q (Stone, IAEA, INDC(NDS)-0833, 2021). A site's number counts its element's sites in the structure's order.", "The remaining notes are on the crystal's structure and ground state.", "r²SCAN puts the magnetic metals Cr, Fe and Co too low in energy beside many of their compounds, so one that has been made can seem unstable, most of all where that element is among its competing phases.", "A non-collinear magnetic order, of which none was calculated, may be lower.", "r²SCAN can give a metal moments that are too large, or that the real one lacks, and can choose the wrong order."], "caution": "Some of these results are doubtful; see the notes after them.", "structure": {"cell": {"a": 7.926}, "sites": [["Zr", "8c", 0.25, 0.25, 0.25], ["Co", "2a", 0, 0, 0], ["Co", "12d", 0.25, 0, 0.5], ["Ga", "12e", 0.3128, 0, 0]], "relaxed_in": "r²SCAN", "starting_structure": "a calculated one from the Alexandria database"}, "values": {"sites": {"Zr": {"Vzz_1e21_V_per_m2": 10.6, "asymmetry": 0.15, "isotope": "91Zr", "quadrupole_coupling_size_MHz": 45.1, "highest_NQR_line_MHz": 13.5}, "Co1": {"Vzz_1e21_V_per_m2": -4.65, "asymmetry": 0.24, "isotope": "59Co", "quadrupole_coupling_size_MHz": 47.2, "highest_NQR_line_MHz": 10.1}, "Co2": {"Vzz_1e21_V_per_m2": 1.16, "asymmetry": 0.72, "isotope": "59Co", "quadrupole_coupling_size_MHz": 11.8, "highest_NQR_line_MHz": 2.38}, "Ga": {"Vzz_1e21_V_per_m2": 3.6, "asymmetry": 0.04, "Vzz_axis": "along ⟨100⟩ (towards a neighbouring Co)", "isotope": "69Ga", "quadrupole_coupling_size_MHz": 14.9, "highest_NQR_line_MHz": 7.44}}}, "ground_state": {"method": "r²SCAN", "program": "dft", "energy_above_hull_meV_per_atom": 59, "magnetic_order": "antiferromagnetic"}, "notes_on_the_results": {"notes": ["Among the atoms of Ga, Vzz lies along 3 different directions.", "By Löwdin's projections, Ga's p orbital along the axis of Vzz holds 0.79 electrons, and the two across it 0.92 each on average. These counts move charge from anions to cations, so they compare only between sites with like neighbours, and to about 0.03 electron. In our tests an imbalance of under 0.2 electron followed the gradient poorly.", "At Zr, Co1 and Co2, a coarser mesh of k-points may change the gradient by up to a quarter, or by 0.04 × 10²¹ V/m² where it is small.", "The gradients are those of the magnetic state, whose order, uneven filling of the orbitals or slight distortion can give a site a gradient or an asymmetry that the structure's symmetry forbids. Where it makes a site's atoms differ, the largest is given. Vzz runs from +2.45 to +3.60 at Ga and from −0.27 to +1.16 at Co2. An NQR line leaves out the hyperfine field of that order, which would split it.", "The remaining notes are on the crystal's structure and ground state.", "In its magnetic order, a distortion strains the crystal by up to 0.4% and shifts atoms by up to 0.02 Å, which is averaged out in the structure that is given."]}, "run_times": {"this_property": ["r²SCAN single point with electric field gradients, 2 runs (34 atoms, spin-polarised): 62 s (108 k-points) and 2.2 min (200 k-points) on 16 vCPUs.", "r²SCAN single point (34 atoms, 200 k-points, spin-polarised): 98 s on 16 vCPUs (AMD EPYC).", "Together these used 78 vCPU-minutes."]}}